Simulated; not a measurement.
{"formula": "Rb2SmAcSe4", "space_group": "P2/m", "property": "relaxed structure and formation energy", "method": {"name": "r²SCAN+rVV10", "program": "our DFT code", "known_error": "On compounds with a large volume per atom in our tests, it missed measured formation enthalpies by 0.06 eV per atom and volumes by 1.7% on average."}, "notes": ["A learned potential took the relaxation's first steps, and DFT finished it. No distortion of lower symmetry was looked for, except any that an order of spins or orbitals brings, so the crystal may be unstable against one.", "The hull is built from a list of measured and predicted phases of these elements, in the same method. Most of those were relaxed by a learned potential and then loosely by DFT, which in a few left the potential's cell as it was.", "A label such as Rb1 counts that element's sites, in the structure's order.", "The formation energy is relative to bcc Rb, rhombohedral Sm, fcc Ac and trigonal Se.", "Our list of phases has no other structure of this formula, so none was compared.", "Sm is calculated as trivalent, with its 4f electrons held in the core, so their moment and levels are left out. Its PAW file is pslibrary's, regenerated with an added f projector that was set by agreement with VASP.", "Holding 4f in the core leaves false steps in formation energy from one lanthanide to the next. The energy above the hull mostly cancels these steps. A frozen 4f shell overstates the lanthanides' contraction. In our r²SCAN tests against measured cells, insulators' volumes were typically 2% too large with Pr or Nd and 1 to 2% too small with Dy to Tm, against 0.5% too large with Y, La or Lu. Sm's empty 4f level may really lie below the conduction band, and narrow the gap.", "Actinium has no stable isotope, so this crystal is radioactive.", "The gap in r²SCAN+rVV10 is usually too narrow, unless a real 4f level lies inside it."], "structure": {"cell": {"a": 7.683, "b": 4.428, "c": 8.311, "beta": 107.85}, "sites": [["Rb", "1a", 0, 0, 0], ["Rb", "1e", 0.5, 0.5, 0], ["Sm", "1f", 0, 0.5, 0.5], ["Ac", "1g", 0.5, 0, 0.5], ["Se", "2m", 0.2217, 0, 0.7027], ["Se", "2n", 0.2498, 0.5, 0.2913]], "relaxed_in": "r²SCAN+rVV10", "before_relaxation": {"source": "a calculated one from the Alexandria database", "space_group": "P2/m", "cell": {"a": 7.75, "b": 4.469, "c": 8.439, "beta": 107.74}, "sites": [["Rb", "1a", 0, 0, 0], ["Rb", "1e", 0.5, 0.5, 0], ["Sm", "1f", 0, 0.5, 0.5], ["Ac", "1g", 0.5, 0, 0.5], ["Se", "2m", 0.2214, 0, 0.7], ["Se", "2n", 0.2518, 0.5, 0.2945]]}}, "values": {"formation_energy_eV_per_atom": -2.05, "energy_above_hull_meV_per_atom": 13, "band_gap_eV": 2.44, "gap_is_direct": false, "least_direct_gap_eV": 2.46, "density_g_per_cm3": 5.33, "volume_Å3_per_atom": 33.64, "magnetic_order_without_4f_moments": "none", "dimensions_of_bonding": 3, "is_polar": false, "nearest_neighbours_Å": {"Sm–Se": 2.95, "Ac–Se": 3.09, "Rb–Se": 3.4}, "neighbours": {"Rb1": "6 Se (2 at 3.40 and 4 at 3.41 Å) [RbSe₆ octahedron, angles 77 to 103°]", "Rb2": "6 Se (4 at 3.51 and 2 at 3.52 Å) [RbSe₆ octahedron, angles 78 to 102°]", "Sm": "6 Se (2 at 2.95 and 4 at 2.98 Å) [SmSe₆ octahedron, angles 84 to 96°]", "Ac": "6 Se (4 at 3.09 and 2 at 3.10 Å) [AcSe₆ octahedron, angles 84 to 96°]", "Se1": "2 Sm at 2.98 Å, 1 Ac at 3.10 Å and 3 Rb (1 at 3.40 and 2 at 3.51 Å)", "Se2": "1 Sm at 2.95 Å, 2 Ac at 3.09 Å and 3 Rb (2 at 3.41 and 1 at 3.52 Å)"}, "lowest_mixture_of_other_formulas": [{"formula": "RbAcSe2", "space_group": "R-3m", "share_of_atoms": 0.5, "formation_energy_eV_per_atom": -2.092, "structure_is_by_analogy": true}, {"formula": "RbSmSe2", "space_group": "R-3m", "share_of_atoms": 0.5, "formation_energy_eV_per_atom": -2.035, "structure_is_from": "the Materials Project"}], "energy_above_that_mixture_meV_per_atom": 13}, "notes_on_the_results": {"notes": ["Through its 6 Se, Sm shares edges with 2 Sm and 4 Ac. Through its 6 Se, Ac shares edges with 4 Sm and 2 Ac. That count leaves out Rb.", "No moments survive from a start with parallel spins.", "The band gap is indirect, from Γ to the zone-boundary point k = (0.5, 0.5, −0.5). The least direct gap lies at Γ. Here k is in the reciprocal axes of the conventional cell.", "A further run with spin–orbit coupling gave no result, since in it the electrons did not reach self-consistency."]}, "run_times": {"relaxation_and_ground_state": ["The learned potential PET-OMat, first guess at the structure, which DFT may not use (8 atoms): 8 s on 4 vCPUs (Intel Xeon).", "Our DFT code, r²SCAN+rVV10 single point, 2 runs (8 atoms): 63 s (140 k-points) and 88 s (36 k-points, spin-polarised) on 4 vCPUs (Intel Xeon).", "Our DFT code, r²SCAN+rVV10 relaxation (8 atoms, 36 k-points, 6 steps): 3.2 min on 4 vCPUs (Intel Xeon).", "Our DFT code, r²SCAN+rVV10 single point with band energies (8 atoms, 36 k-points, bands at 96 k-points): 17 s on 16 vCPUs (Intel Xeon).", "Our DFT code, r²SCAN+rVV10 single point with band energies (8 atoms, 36 k-points, bands at 21 k-points): 40 s on 4 vCPUs (Intel Xeon)."]}}